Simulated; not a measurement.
{"formula": "LaYAlGe", "space_group": "Amm2", "property": "Bader charges", "method": {"name": "r²SCAN, with Bader's analysis of the density", "program": "our DFT code", "known_error": "In our tests on over 100 crystals, our DFT code's and VASP's mean charges of an element differed by 0.01 e in the median, and by about 0.3 e at most, in perchlorates, where our DFT code's match a calculation with all the electrons."}, "notes": ["A Bader charge is not an oxidation state: in a salt it's usually smaller, and in an alloy it also counts how the atoms share the space.", "Our own script averages the atoms' charges, and gives any maximum of the density on a bond between two like atoms of a non-metal or metalloid to those atoms.", "Electrons between the atoms, as in an electride, count as an atom's unless the density has a maximum there."], "caution": "The crystal's structure or ground state is in some doubt; see the notes after the results.", "values": {"mean_charges_e": {"La": 1.15, "Y": 1.53, "Al": -0.43, "Ge": -2.25}, "mean_basin_volumes_Å3": {"La": 25.9, "Y": 19.1, "Al": 24.6, "Ge": 34.5}}, "structure": {"cell": {"a": 4.103, "b": 4.487, "c": 11.313}, "sites": [["La", "2a", 0, 0, 0], ["Y", "2b", 0.5, 0, 0.2817], ["Al", "2b", 0.5, 0, 0.5783], ["Ge", "2a", 0, 0, 0.7199]], "relaxed_in": "r²SCAN", "starting_structure": "a calculated one from the Alexandria database"}, "ground_state": {"method": "r²SCAN", "program": "our DFT code", "energy_above_hull_meV_per_atom": 60, "magnetic_order": "ferromagnetic", "kind_of_order_is_decided_in_this_method": false}, "notes_on_the_results": {"notes": ["The remaining notes are on the crystal's structure and ground state.", "The magnetic order is undecided, since a rougher run with opposed spins, which are slight within the atomic spheres, ended near or below parallel spins and wasn't followed up. DFT often gives a metal weak moments that the real one lacks, so this one's may not be real."]}, "run_times": {"this_property": ["Our DFT code, r²SCAN single point with Bader charges (4 atoms, 2,048 k-points, spin-polarised): 61 s on 16 vCPUs (AMD EPYC)."]}}